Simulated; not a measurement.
{"formula": "BaAlTaO5", "space_group": "C2/c", "property": "band gap under pressure", "method": {"name": "r²SCAN, from cells of slightly less and more volume with the shape and atoms relaxed, at 0 K", "program": "dft", "known_error": "In our tests of r²SCAN on nine mostly stiff crystals without moments, the gap's dE/d ln V was on average 1.0 eV from the measured one and its dE/dP 7 meV per GPa, though a soft crystal's error per GPa can be many times that."}, "notes": ["The slopes leave out spin–orbit coupling, which can change them.", "The remaining notes are on the crystal's structure and ground state.", "In a wide-gap oxide of Ti, V, Nb, Ta, Mo or W, the gap in r²SCAN is typically 0 to 15% below the measured edge of absorption, by our tests."], "caution": "Some of these results are doubtful; see the notes after them.", "values": {"gap_slope_with_pressure_meV_per_GPa": null, "gap_slope_with_log_volume_eV": null, "least_direct_gap_slope_with_log_volume_eV": -3.47, "hydrostatic_bulk_modulus_GPa": 131}, "structure": {"cell": {"a": 7.047, "b": 9.353, "c": 7.521, "beta": 114.51}, "sites": [["Ba", "4e", 0, 0.3323, 0.25], ["Al", "4e", 0, 0.6897, 0.25], ["Ta", "4a", 0, 0, 0], ["O", "4e", 0, 0.056, 0.25], ["O", "8f", 0.0854, 0.1986, 0.6051], ["O", "8f", 0.2043, 0.4282, 0.8985]], "relaxed_in": "r²SCAN", "starting_structure": "a calculated one from the Alexandria database"}, "ground_state": {"method": "r²SCAN", "program": "dft", "energy_above_hull_meV_per_atom": 39, "band_gap_eV": 4.19, "band_gap_with_spin_orbit_eV": 4.12, "magnetic_order": "none"}, "notes_on_the_results": {"notes": ["With 2% less and more volume (steps of 0.02 in ln V), and the shape and atoms relaxed, the pressure changes by +2.69 and −2.56 GPa, which is a bulk modulus of 131 GPa. Each 1% of volume changes a by 0.57%, b by 0.25% and c by 0.39%, and the angles too.", "The r²SCAN gap changes by +56 meV when squeezed and by −74 meV when stretched. Those make no single slope, as the bottom of the conduction bands moves to another k-point when squeezed. The squeezed side alone gives a dE/d ln V of −2.81 eV and the stretched side −3.69, and neither counts as a result.", "The least direct gap changes by +67 meV when squeezed and by −72 meV when stretched, so its dE/d ln V is −3.47 eV and its dE/dP is 26.4 meV per GPa.", "In this method a strain lowers the structure's energy, so it is mechanically unstable, and these results are for it with its symmetry kept."]}, "run_times": {"this_property": ["r²SCAN relaxation in a fixed cell, 7 runs (16 atoms, 180 k-points): from 9 s (1 step) to 22 s (5 steps) on 16 vCPUs (AMD EPYC), summing to 1.8 min.", "r²SCAN single point with band energies, 3 runs (16 atoms, 45 k-points, bands at 60 k-points): 7 to 10 s each on 16 vCPUs (AMD EPYC), summing to 24 s.", "Together these used 35 vCPU-minutes."]}}